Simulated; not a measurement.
{"formula": "La4Rh4O11", "space_group": "Pm", "property": "electric field gradients and quadrupole couplings", "method": {"name": "r²SCAN", "program": "dft", "known_error": "In our tests on 74 crystals, 83 quadrupole couplings of various elements lay typically 10% from the measured ones, and within 25% four times in five, though small ones can be far off."}, "notes": ["The gradients are for atoms at rest. Vzz is the tensor's principal value of largest size. A coupling is the size of eQVzz/h, for the isotope's tabulated quadrupole moment Q (Stone, IAEA, INDC(NDS)-0833, 2021). A site's number counts its element's sites in the structure's order."], "caution": "Some of these results are doubtful; see the notes after them.", "values": {"sites": {"La1": {"Vzz_1e21_V_per_m2": -8.76, "asymmetry": 0.04, "Vzz_axis": "at 75° to its shortest bond (to O)", "isotope": "139La", "quadrupole_coupling_size_MHz": 43.6, "highest_NQR_line_MHz": 9.35}, "La2": {"Vzz_1e21_V_per_m2": -10.5, "asymmetry": 0.79, "Vzz_axis": "at 55° to its shortest bond (to O)", "isotope": "139La", "quadrupole_coupling_size_MHz": 52.3, "highest_NQR_line_MHz": 10.5}, "La3": {"Vzz_1e21_V_per_m2": 21.6, "asymmetry": 0.25, "Vzz_axis": "at 87° to its shortest bond (to O)", "isotope": "139La", "quadrupole_coupling_size_MHz": 108, "highest_NQR_line_MHz": 22.9}, "La4": {"Vzz_1e21_V_per_m2": 6.87, "asymmetry": 0.07, "Vzz_axis": "at 56° to its shortest bond (to O)", "isotope": "139La", "quadrupole_coupling_size_MHz": 34.2, "highest_NQR_line_MHz": 7.33}, "Rh1": {"Vzz_1e21_V_per_m2": -3.53, "asymmetry": 0.34}, "Rh2": {"Vzz_1e21_V_per_m2": -2.1, "asymmetry": 0.86}, "O1": {"Vzz_1e21_V_per_m2": 10.5, "asymmetry": 0.42, "isotope": "17O", "quadrupole_coupling_size_MHz": 6.53, "highest_NQR_line_MHz": 1.9}, "O2": {"Vzz_1e21_V_per_m2": 12.9, "asymmetry": 0.18, "isotope": "17O", "quadrupole_coupling_size_MHz": 7.96, "highest_NQR_line_MHz": 2.37}, "O3": {"Vzz_1e21_V_per_m2": 10.8, "asymmetry": 0.47, "isotope": "17O", "quadrupole_coupling_size_MHz": 6.68, "highest_NQR_line_MHz": 1.92}, "O4": {"Vzz_1e21_V_per_m2": 11.0, "asymmetry": 0.36, "isotope": "17O", "quadrupole_coupling_size_MHz": 6.8, "highest_NQR_line_MHz": 1.99}, "O5": {"Vzz_1e21_V_per_m2": 11.0, "asymmetry": 0.31, "isotope": "17O", "quadrupole_coupling_size_MHz": 6.8, "highest_NQR_line_MHz": 2.0}, "O6": {"Vzz_1e21_V_per_m2": 11.5, "asymmetry": 0.21, "isotope": "17O", "quadrupole_coupling_size_MHz": 7.09, "highest_NQR_line_MHz": 2.11}, "O7": {"Vzz_1e21_V_per_m2": 11.4, "asymmetry": 0.13, "isotope": "17O", "quadrupole_coupling_size_MHz": 7.04, "highest_NQR_line_MHz": 2.1}}}, "structure": {"cell": {"a": 5.487, "b": 7.77, "c": 5.782, "beta": 90.21}, "sites": [["La", "1a", 0, 0, 0], ["La", "1a", 0.4714, 0, 0.5058], ["La", "1b", 0.4886, 0.5, 0.6335], ["La", "1b", 0.9536, 0.5, 0.1336], ["Rh", "2c", 0.4788, 0.2528, 0.0682], ["Rh", "2c", 0.9835, 0.27, 0.5689], ["O", "1a", 0.5805, 0, 0.0922], ["O", "1a", 0.9009, 0, 0.5873], ["O", "1b", 0.3724, 0.5, 0.045], ["O", "2c", 0.1744, 0.2097, 0.2678], ["O", "2c", 0.2871, 0.2079, 0.7674], ["O", "2c", 0.6696, 0.3021, 0.3718], ["O", "2c", 0.7833, 0.3051, 0.8653]], "relaxed_in": "r²SCAN", "starting_structure": "a calculated one from the Open Quantum Materials Database"}, "ground_state": {"method": "r²SCAN", "program": "dft", "energy_above_hull_meV_per_atom": 94, "magnetic_order": "none"}, "notes_on_the_results": {"notes": ["Where the asymmetry is near 1, Vzz's sign and axis say little.", "The remaining notes are on the crystal's structure and ground state.", "In r²SCAN, a gap as narrow as this crystal's is often half the real one, or less."]}, "run_times": {"this_property": ["r²SCAN single point with electric field gradients (19 atoms, 150 k-points): 19 s on 16 vCPUs (AMD EPYC)."]}}